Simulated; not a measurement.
{"formula": "CoPt4", "space_group": "I4/mmm", "property": "electric field gradients and quadrupole couplings", "method": {"name": "r²SCAN", "program": "dft", "known_error": "In our tests on 74 crystals, none a known magnet or with a U, 83 quadrupole couplings lay typically 10% from the measured ones, but small ones can be far off, and in four salts with nearly degenerate d orbitals Fe's Mössbauer splittings were mostly 1.6 to 3 times too large."}, "notes": ["Spin–orbit coupling is left out, which can move the gradients at and beside Pt. In our tests it moved some heavy elements' by next to nothing, and Bi's in Bi₂Se₃ by over half.", "The gradients are those of the magnetic state, whose order, uneven filling of the orbitals or slight distortion can give a site a gradient or an asymmetry that the structure's symmetry forbids.", "The remaining notes are on the crystal's structure and ground state.", "r²SCAN puts the magnetic metals Cr, Fe and Co too low in energy beside many of their compounds, so one that has been made can seem unstable, most of all where that element is among its competing phases.", "r²SCAN can give a metal moments that are too large, or that the real one lacks, and can choose the wrong order."], "caution": "Some of these results are doubtful; see the notes after them.", "values": {"sites": null}, "structure": {"cell": {"a": 2.726, "c": 19.554}, "sites": [["Co", "2a", 0, 0, 0], ["Pt", "4e", 0, 0, 0.1976], ["Pt", "4e", 0, 0, 0.4086]], "relaxed_in": "r²SCAN", "starting_structure": "a calculated one from the Alexandria database"}, "ground_state": {"method": "r²SCAN", "program": "dft", "energy_above_hull_meV_per_atom": 31, "magnetic_order": "ferromagnetic"}, "notes_on_the_results": {"notes": ["The gradients are for atoms at rest. Vzz is the tensor's principal value of largest size, in 10²¹ V/m², and η its asymmetry. A site's number counts its element's sites in the structure's order. None is given as a value, since a gradient at Pt didn't settle.", "The gradient at Pt1 didn't settle, since its Vzz of about −0.15 changes by 0.09 on a coarser mesh of k-points.", "At Pt2, Vzz = +4.02 along c and η = 0.", "By Löwdin's projections, Pt2's d orbitals hold 8.99 electrons, and dxy + dx²−y² − (dxz + dyz)/2 − dz² is −0.04, with z along the axis of Vzz. These counts move charge from anions to cations, so they compare only between sites with like neighbours, and to about 0.03 electron. A positive imbalance makes Vzz more positive, but uneven p orbitals, which aren't counted, often outweigh it.", "Vzz at other sites: Co −6.48.", "At another element's site that isn't called unsure, a coarser mesh of k-points may change the gradient by up to a quarter, or by 0.04 × 10²¹ V/m² where it is small."]}, "run_times": {"this_property": ["r²SCAN single point with electric field gradients (5 atoms, 5,400 k-points, spin-polarised, 800 eV cutoff): 92 s on 16 vCPUs (AMD EPYC).", "r²SCAN single point with electric field gradients (5 atoms, 2,592 k-points, spin-polarised, 800 eV cutoff): 2.2 min on 4 vCPUs (AMD EPYC).", "r²SCAN single point (5 atoms, 1,600 k-points, spin-polarised): 56 s on 4 vCPUs (AMD EPYC).", "Together these used 37 vCPU-minutes."]}}